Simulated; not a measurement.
{"formula": "LaRh2AsP", "space_group": "P4/nmm", "property": "relaxed structure and formation energy", "method": {"name": "r²SCAN", "program": "dft", "known_error": "On compounds other than oxides and halides in our tests, it missed measured formation enthalpies by 0.06 eV per atom and volumes by 1.6% on average. Its competing phases and elements may have used any of our builds. Put on one zero, their energies agreed within 0.13 meV per atom in nine of ten, but about one magnetic run in fifty ended in another state."}, "notes": ["A learned potential took the relaxation's first steps, and DFT finished it. No distortion of lower symmetry was looked for, except any that an order of spins or orbitals brings, so the crystal may be unstable against one.", "The hull is built from a list of measured and predicted phases of these elements, in the same method. Most of those were relaxed by a learned potential and then loosely by DFT, which in a few left the potential's cell as it was.", "In our tests the cohesive energies of 22 transition metals missed by 0.4 eV per atom on average, and a compound carries its elements' errors in proportion.", "The states at the Fermi level are averaged over about 0.1 eV.", "A label such as Rh1 counts that element's sites, in the structure's order.", "Our list of phases has no other structure of this formula, so none was compared."], "structure": {"origin_choice": 2, "cell": {"a": 4.269, "c": 9.772}, "sites": [["La", "2c", 0.25, 0.25, 0.2631], ["Rh", "2a", 0.75, 0.25, 0], ["Rh", "2c", 0.25, 0.25, 0.6015], ["As", "2c", 0.25, 0.25, 0.8597], ["P", "2b", 0.75, 0.25, 0.5]], "relaxed_in": "r²SCAN", "before_relaxation": {"source": "a calculated one from the Open Quantum Materials Database", "space_group": "P4/nmm", "origin_choice": 2, "cell": {"a": 4.28, "c": 9.839}, "sites": [["La", "2c", 0.25, 0.25, 0.2627], ["Rh", "2a", 0.75, 0.25, 0], ["Rh", "2c", 0.25, 0.25, 0.6027], ["As", "2c", 0.25, 0.25, 0.8585], ["P", "2b", 0.75, 0.25, 0.5]]}}, "values": {"formation_energy_eV_per_atom": -1.176, "energy_above_hull_meV_per_atom": 66, "cohesive_energy_eV_per_atom": 5.39, "band_gap_eV": 0.0, "states_at_fermi_level_per_eV_per_atom": 0.48, "unenhanced_sommerfeld_coefficient_mJ_per_K2_per_mol_of_atoms": 1.13, "density_g_per_cm3": 8.4, "volume_Å3_per_atom": 17.81, "magnetic_order": "none", "dimensions_of_bonding": 3, "is_polar": false, "nearest_neighbours_Å": {"Rh–P": 2.35, "Rh–As": 2.52, "La–P": 3.15}, "neighbours": {"La": "4 P at 3.15 Å, 4 As at 3.25 Å and 9 Rh (4 at 3.30, 1 at 3.31 and 4 at 3.34 Å) [1 more As at 3.94 Å]", "Rh1": "4 As at 2.54 Å, 4 Rh at 3.02 Å and 4 La at 3.34 Å [RhAs₄ tetrahedron, angles 107 to 115°]", "Rh2": "4 P at 2.35 Å, 1 As at 2.52 Å and 5 La (4 at 3.30 and 1 at 3.31 Å) [distorted RhP₄As square pyramid]", "As": "5 Rh (1 at 2.52 and 4 at 2.54 Å) and 4 La at 3.25 Å", "P": "4 Rh at 2.35 Å and 4 La at 3.15 Å"}, "lowest_mixture_of_other_formulas": [{"formula": "Rh2P", "space_group": "Fm-3m", "share_of_atoms": 0.6, "formation_energy_eV_per_atom": -0.844, "structure_is_from": "the Materials Project"}, {"formula": "LaAs", "space_group": "Fm-3m", "share_of_atoms": 0.4, "formation_energy_eV_per_atom": -1.838, "structure_is_from": "the Materials Project"}], "energy_above_that_mixture_meV_per_atom": 66}, "notes_on_the_results": {"notes": ["Through its 4 As and 4 P, La shares faces with 4 La and 5 Rh, edges with 4 La and 4 Rh, and corners with 4 La and 12 Rh. Through its 4 As, Rh1 shares edges with 4 La and 4 Rh, and corners with 8 La and 8 Rh (Rh–As–Rh 115 to 123°). Through its 1 As and 4 P, Rh2 shares faces with 5 La, edges with 4 Rh, and corners with 4 La and 8 Rh (Rh–P/As–Rh 123 to 130°).", "The formation energy is relative to double hcp La, fcc Rh, black As (not its usual form) and black P (measured enthalpies usually start from red P or else from white P, which lies higher).", "No lower state came from starting with parallel or opposed spins. The first, coarse run had moments, which died in the relaxation."]}, "run_times": {"relaxation_and_ground_state": ["The learned potential PET-MAD, first guess at the structure, which DFT may not use (10 atoms): 13 s on 4 vCPUs (AMD EPYC).", "r²SCAN single point, 9 runs (10 atoms): from 9 s (192 k-points, light settings) to 22 s (192 k-points, spin-polarised, light settings) on 4 vCPUs (AMD EPYC), summing to 2.2 min.", "r²SCAN single point, 3 runs (20 atoms, spin-polarised, light settings): from 18 s (98 k-points) to 23 s (100 k-points) on 16 vCPUs (AMD EPYC), summing to 63 s.", "r²SCAN relaxation, 2 runs (10 atoms, 216 k-points, spin-polarised): 18 s (5 steps) and 19 s (6 steps) on 16 vCPUs (AMD EPYC).", "r²SCAN single point with band energies (10 atoms, 256 k-points, bands at 126 k-points): 8 s on 16 vCPUs (AMD EPYC).", "Together these used 38 vCPU-minutes."]}}